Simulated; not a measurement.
{"formula": "Sc2Cu5Al5", "space_group": "Pmmm", "property": "relaxed structure and formation energy", "method": {"name": "r²SCAN", "program": "dft", "known_error": "On alloys and other crystals with few anions or none in our tests, it missed measured formation enthalpies by 0.05 eV per atom and volumes by 1.5% on average. Its competing phases and elements may have used one too. Put on one zero, their energies agreed within 0.13 meV per atom in nine of ten, but about one magnetic run in fifty ended in another state."}, "notes": ["A learned potential took the relaxation's first steps, and DFT finished it. No distortion of lower symmetry was looked for, except any that an order of spins or orbitals brings, so the crystal may be unstable against one.", "The hull is built from a list of measured and predicted phases of these elements, in the same method. Most of those were relaxed by a learned potential and then loosely by DFT, which in a few left the potential's cell as it was.", "In our tests the cohesive energies of 22 transition metals missed by 0.4 eV per atom on average, and a compound carries its elements' errors in proportion.", "The states at the Fermi level are averaged over about 0.1 eV.", "A label such as Sc1 counts that element's sites, in the structure's order.", "The formation energy is relative to hcp Sc (ferromagnetic in r²SCAN, unlike the real metal; the moments lower that metal by about 40 meV per Sc atom), fcc Cu and fcc Al.", "Our list of phases has no other structure of this formula, so none was compared."], "values": {"formation_energy_eV_per_atom": -0.397, "energy_above_hull_meV_per_atom": 24, "cohesive_energy_eV_per_atom": 4.19, "band_gap_eV": 0.0, "states_at_fermi_level_per_eV_per_atom": 0.31, "unenhanced_sommerfeld_coefficient_mJ_per_K2_per_mol_of_atoms": 0.73, "density_g_per_cm3": 4.96, "volume_Å3_per_atom": 15.15, "magnetic_order": "none", "dimensions_of_bonding": 3, "is_polar": false, "nearest_neighbours_Å": {"Cu–Al": 2.44, "Cu–Cu": 2.47, "Sc–Cu": 2.9}, "neighbours": {"Sc1": "6 Cu (2 at 2.94 and 4 at 2.97 Å) and 12 Al (4 at 3.27 and 8 at 3.31 Å)", "Sc2": "10 Cu (2 at 2.90, 4 at 2.95 and 4 at 3.27 Å) and 8 Al at 3.17 Å", "Cu1": "4 Al at 2.44 Å, 4 Cu at 2.47 Å and 4 Sc at 3.27 Å [icosahedron]", "Cu2": "5 Cu (2 at 2.47, 1 at 2.85 and 2 at 2.97 Å), 4 Al at 2.48 Å and 3 Sc (1 at 2.94 and 2 at 2.95 Å)", "Cu3": "6 Al (2 at 2.49 and 4 at 2.53 Å), 3 Sc (1 at 2.90 and 2 at 2.97 Å) and 3 Cu (1 at 2.93 and 2 at 2.97 Å)", "Al1": "4 Cu at 2.49 Å, 4 Al at 2.63 Å and 4 Sc at 3.27 Å [icosahedron]", "Al2": "5 Cu (1 at 2.44, 2 at 2.48 and 2 at 2.53 Å), 3 Al (2 at 2.58 and 1 at 2.63 Å) and 4 Sc (2 at 3.17 and 2 at 3.31 Å) [distorted icosahedron]"}, "lowest_mixture_of_other_formulas": [{"formula": "Sc2Cu6Al5", "space_group": "Pm-3", "share_of_atoms": 0.689, "formation_energy_eV_per_atom": -0.411, "structure_is_by_analogy": true}, {"formula": "ScCuAl2", "space_group": "Cmcm", "share_of_atoms": 0.212, "formation_energy_eV_per_atom": -0.478, "structure_is_from": "Alexandria"}, {"formula": "ScCu6Al6", "space_group": "Immm", "share_of_atoms": 0.099, "formation_energy_eV_per_atom": -0.371, "structure_is_by_analogy": true}], "energy_above_that_mixture_meV_per_atom": 24}, "structure": {"cell": {"a": 4.03, "b": 5.162, "c": 8.738}, "sites": [["Sc", "1a", 0, 0, 0], ["Sc", "1g", 0, 0.5, 0.5], ["Cu", "1d", 0.5, 0, 0.5], ["Cu", "2q", 0, 0, 0.3369], ["Cu", "2r", 0, 0.5, 0.1679], ["Al", "1f", 0.5, 0.5, 0], ["Al", "4v", 0.5, 0.2501, 0.2625]], "relaxed_in": "r²SCAN", "before_relaxation": {"source": "a calculated one from the Alexandria database", "space_group": "Pmmm", "cell": {"a": 4.081, "b": 5.191, "c": 8.79}, "sites": [["Sc", "1a", 0, 0, 0], ["Sc", "1g", 0, 0.5, 0.5], ["Cu", "1d", 0.5, 0, 0.5], ["Cu", "2q", 0, 0, 0.3338], ["Cu", "2r", 0, 0.5, 0.1671], ["Al", "1f", 0.5, 0.5, 0], ["Al", "4v", 0.5, 0.2504, 0.2629]]}}, "notes_on_the_results": {"notes": ["The relaxed crystal is itself among the listed phases, one from Alexandria.", "No lower state came from starting with parallel or opposed spins."]}, "run_times": {"relaxation_and_ground_state": ["The learned potential PET-MAD, first guess at the structure, which DFT may not use (12 atoms): 13 s on 4 vCPUs (AMD EPYC).", "r²SCAN single point, 8 runs: from 7 s (12 atoms, 216 k-points, light settings) to 37 s (24 atoms, 90 k-points, spin-polarised, light settings) on 4 vCPUs, summing to 2.1 min.", "r²SCAN single point, 4 runs (spin-polarised, light settings): from 7 s (12 atoms, 180 k-points) to 29 s (24 atoms, 108 k-points) on 16 vCPUs (AMD EPYC), summing to 67 s.", "r²SCAN relaxation (12 atoms, 210 k-points, 5 steps): 12 s on 16 vCPUs (AMD EPYC).", "r²SCAN relaxation (12 atoms, 480 k-points, 4 steps): 62 s on 4 vCPUs (Intel Xeon Platinum 8488C).", "r²SCAN single point with band energies (12 atoms, 252 k-points, bands at 240 k-points): 23 s on 4 vCPUs (AMD EPYC 9R45).", "Together these used 36 vCPU-minutes."]}}